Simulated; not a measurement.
{"formula": "ScCo2B2", "space_group": "I4/mmm", "property": "orbital make-up of the electronic states", "method": {"name": "r²SCAN, with Löwdin's projections of the states", "program": "our DFT code", "known_error": "In our tests on 61 crystals, our DFT code and VASP agreed within 0.05 eV on a centre and 1 point on a share nine times in ten, but another choice of orbitals often changes a share by 10 to 60% of itself, and typically moves a centre by 0.1 eV, or by 0.3 for an early metal's d and 0.7 for a metal's p."}, "notes": ["Our DFT code projects the states on free atoms' orbitals, made orthogonal by Löwdin's method, and our own script averages over energy, so counts and shares are approximate.", "A shell's centre is the mean energy of the middle 80% of its filled states, over all its element's atoms, and its marks are the means around their 10% and 90% points. Its count includes its share of the bonds, so a formally empty shell has one too.", "Energies are from the Fermi level, and states are counted down to −12 eV, or −17 for Sc 3d and B 2p. A shell may have gaps between its marks, so its centre is a mean and needn't be a level. Weight in a distant band can pull a mark far out, and the centre too.", "Densities of states are of both spins, and are converged to about 5%, except beside narrow peaks and in dips. Those at the Fermi level are averaged over about 0.1 eV, so beside a steep edge they take in its tail.", "The rest of the states lies in shells that aren't named, such as most elements' outer s, or in no orbital, as between the atoms. Most metals' empty p shells aren't projected on, so their neighbours' counts and shares take in part of that weight.", "The d shell of Sc is wide enough to take in part of the neighbours' states, so its weight in the filled states and at the Fermi level can be too high."], "values": {"filled_shells": {"Sc 3d": {"electrons_per_atom": 1.8, "centre_eV": -2.86, "lower_mark_eV": -7.4, "upper_mark_eV": -0.4}, "Co 3d": {"electrons_per_atom": 7.8, "centre_eV": -2.19, "lower_mark_eV": -4.5, "upper_mark_eV": -0.7}, "B 2p": {"electrons_per_atom": 2.7, "centre_eV": -3.63, "lower_mark_eV": -6.5, "upper_mark_eV": -1.2}}, "states_at_the_fermi_level_per_eV_per_atom": 0.36, "mean_states_per_eV_per_atom_in_ranges_from_the_fermi_level": {"−1.5 to 0 eV": 0.95, "−0.3 to 0 eV": 0.5, "0 to 0.3 eV": 0.35, "0 to 1.5 eV": 0.48}, "shares_at_the_fermi_level_percent": {"Co 3d": 53, "Sc 3d": 21, "B 2p": 17, "the rest": 8}, "states_at_the_fermi_level_per_eV_per_atom_of_its_element": {"Sc 3d": 0.38, "Co 3d": 0.48, "B 2p": 0.16}}, "structure": {"cell": {"a": 3.46, "c": 8.437}, "sites": [["Sc", "2a", 0, 0, 0], ["Co", "4d", 0, 0.5, 0.25], ["B", "4e", 0, 0, 0.3749]], "relaxed_in": "r²SCAN", "starting_structure": "a calculated one, made by putting other elements into a structure from the Materials Project or the Crystallography Open Database and relaxing it with the learned potential PET-OMat"}, "ground_state": {"method": "r²SCAN", "program": "our DFT code", "energy_above_hull_meV_per_atom": 0, "magnetic_order": "none"}, "notes_on_the_results": {"notes": ["Within 1.5 eV of the Fermi level the density of states, per eV and atom and averaged over about 0.1 eV, is highest (1.35) at −1.15 eV. It stays above half of that from −2.33 to −0.58 eV, which reaches beyond those 1.5 eV. Within 1.5 eV of the Fermi level it is lowest (0.32) at +0.65 eV."]}, "run_times": {"this_property": ["Our DFT code, r²SCAN single point with density of states (5 atoms, 11×11×11 k-mesh, 20×20×20 k-mesh for the density of states): 42 s on 4 vCPUs (AMD EPYC)."]}}